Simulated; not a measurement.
{"formula": "TlMn3S5", "space_group": "P-1", "property": "Bader charges", "method": {"name": "r²SCAN, with Bader's analysis of the density", "program": "our DFT code", "known_error": "In our tests on over 100 crystals, our DFT code's and VASP's mean charges of an element differed by 0.01 e in the median, and by about 0.3 e at most, in perchlorates, where our DFT code's match a calculation with all the electrons."}, "notes": ["Sites are numbered by element in the order of the structure's list, and are given only where an element's atoms differ by 0.05 e or more.", "A Bader charge is not an oxidation state: in a salt it's usually smaller, and in an alloy it also counts how the atoms share the space.", "Our own script averages the atoms' charges, and gives any maximum of the density on a bond between two like atoms of a non-metal or metalloid to those atoms.", "Electrons between the atoms, as in an electride, count as an atom's unless the density has a maximum there.", "The values leave out spin–orbit coupling.", "The remaining notes are on the crystal's structure and ground state.", "Without a U, r²SCAN can turn an insulating sulfide or selenide with moments into a metal, as r²SCAN did GaV₄S₈ in our tests, though most such metals had no gap in HSE06 either.", "r²SCAN can give a metal moments that are too large, or that the real one lacks, and can choose the wrong order.", "r²SCAN's large moments on Mn made several metals' volumes over 5% too large in our tests."], "caution": "The crystal's structure or ground state is in some doubt; see the notes after the results.", "structure": {"cell": {"a": 3.579, "b": 10.014, "c": 10.785, "alpha": 106.81, "beta": 97.05, "gamma": 98.84}, "sites": [["Tl", "2i", 0.0473, 0.8375, 0.3215], ["Mn", "1a", 0, 0, 0], ["Mn", "1h", 0.5, 0.5, 0.5], ["Mn", "2i", 0.2148, 0.7569, 0.7243], ["Mn", "2i", 0.2542, 0.5593, 0.8919], ["S", "2i", 0.0994, 0.504, 0.6552], ["S", "2i", 0.1251, 0.2642, 0.1018], ["S", "2i", 0.3701, 0.2413, 0.4245], ["S", "2i", 0.3705, 0.6135, 0.1229], ["S", "2i", 0.4345, 0.0003, 0.8468]], "relaxed_in": "r²SCAN", "starting_structure": "a calculated one from the Open Quantum Materials Database"}, "values": {"mean_charges_e": {"Tl": 0.66, "Mn": 1.32, "S": -0.93}, "charges_of_unlike_sites_e": {"S1": -0.93, "S2": -0.95, "S3": -0.94, "S4": -0.91, "S5": -0.9}, "mean_basin_volumes_Å3": {"Tl": 30.8, "Mn": 10.0, "S": 23.8}}, "ground_state": {"method": "r²SCAN", "program": "our DFT code", "energy_above_hull_meV_per_atom": 0, "magnetic_order": "antiferromagnetic"}, "notes_on_the_results": {"notes": ["The remaining notes are on the crystal's structure and ground state.", "The crystal's relaxation began in space group C2/m with 18 atoms in the primitive cell, and didn't keep that symmetry.", "Against the structure on which the magnetic orders were first compared, the lowest one's relaxation strains the crystal by up to 3.2% and shifts atoms by up to 0.22 Å."]}, "run_times": {"this_property": ["Our DFT code, r²SCAN single point with Bader charges (36 atoms, 160 k-points, spin-polarised): 5.6 min on 16 vCPUs (Intel Xeon)."]}}